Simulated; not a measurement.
{"formula": "Cs3KZn2Cl8", "space_group": "P-3m1", "property": "relaxed structure and formation energy", "method": {"name": "r²SCAN+rVV10", "program": "dft"}, "notes": ["A learned potential took the relaxation's first steps, and DFT finished it. No distortion of lower symmetry was looked for, except any that an order of spins or orbitals brings, so the crystal may be unstable against one.", "The hull is built from a list of measured and predicted phases of these elements, in the same method. Most of those were relaxed by a learned potential and then loosely by DFT, which in a few left the potential's cell as it was.", "A label such as Cs1 counts that element's sites, in the structure's order.", "The formation energy is relative to bcc Cs, bcc K, hcp Zn and Cl₂ molecules.", "Our list of phases has no other structure of this formula, so none was compared.", "The gap of a halide in r²SCAN+rVV10 is typically 25 to 35% too narrow, by our tests."], "structure": {"cell": {"a": 7.4, "c": 9.597}, "sites": [["Cs", "1a", 0, 0, 0], ["Cs", "2d", "1/3", "2/3", 0.3731], ["K", "1b", 0, 0, 0.5], ["Zn", "2d", "1/3", "2/3", 0.8012], ["Cl", "2d", "1/3", "2/3", 0.0301], ["Cl", "6i", 0.1725, 0.8275, 0.7004]], "relaxed_in": "r²SCAN+rVV10", "before_relaxation": {"source": "a calculated one from the Alexandria database", "space_group": "P-3m1", "cell": {"a": 7.714, "c": 9.817}, "sites": [["Cs", "1a", 0, 0, 0], ["Cs", "2d", "1/3", "2/3", 0.3593], ["K", "1b", 0, 0, 0.5], ["Zn", "2d", "1/3", "2/3", 0.7905], ["Cl", "2d", "1/3", "2/3", 0.0176], ["Cl", "6i", 0.1752, 0.8248, 0.6958]]}}, "values": {"formation_energy_eV_per_atom": -1.991, "energy_above_hull_meV_per_atom": 33, "cohesive_energy_eV_per_atom": 3.21, "band_gap_eV": 5.34, "gap_is_direct": true, "least_direct_gap_eV": 5.34, "density_g_per_cm3": 3.11, "volume_Å3_per_atom": 32.51, "magnetic_order": "none", "dimensions_of_bonding": 3, "is_polar": false, "nearest_neighbours_Å": {"Zn–Cl": 2.2, "K–Cl": 2.93, "Cs–Cl": 3.29}, "neighbours": {"Cs1": "12 Cl (6 at 3.63 and 6 at 4.28 Å) [distorted CsCl₁₂ icosahedron]", "Cs2": "10 Cl (1 at 3.29, 3 at 3.76 and 6 at 3.77 Å)", "K": "6 Cl at 2.93 Å [KCl₆ octahedron, angles 82 to 98°]", "Zn": "4 Cl (1 at 2.20 and 3 at 2.28 Å) [ZnCl₄ tetrahedron, angles 103 to 115°]", "Cl1": "1 Zn at 2.20 Å and 4 Cs (1 at 3.29 and 3 at 4.28 Å)", "Cl2": "1 Zn at 2.28 Å, 1 K at 2.93 Å and 4 Cs (1 at 3.63, 1 at 3.76 and 2 at 3.77 Å)"}, "lowest_mixture_of_other_formulas": [{"formula": "Cs2ZnCl4", "space_group": "Pnma", "share_of_atoms": 0.75, "formation_energy_eV_per_atom": -2.043, "structure_is_from": "the Materials Project"}, {"formula": "K2ZnCl4", "space_group": "Pna2_1", "share_of_atoms": 0.25, "formation_energy_eV_per_atom": -1.967}], "energy_above_that_mixture_meV_per_atom": 33}, "notes_on_the_results": {"notes": ["No moments survive from a start with parallel spins.", "The band gap is direct, at Γ."], "on_the_method": {"known_error": "On compounds with a large volume per atom in our tests, it missed measured formation enthalpies by 0.06 eV per atom and volumes by 1.7% on average. Its competing phases and elements may have used any of our builds. Put on one zero, their energies agreed within 0.13 meV per atom in nine of ten, but about one magnetic run in fifty ended in another state."}}, "run_times": {"relaxation_and_ground_state": ["The learned potential PET-MAD, first guess at the structure, which DFT may not use (14 atoms): 17 s on 4 vCPUs (AMD EPYC).", "r²SCAN+rVV10 single point, 2 runs (14 atoms): 13 s (18 k-points, spin-polarised) and 15 s (100 k-points) on 4 vCPUs (Intel Xeon).", "r²SCAN+rVV10 relaxation (14 atoms, 18 k-points, 5 steps): 15 s on 4 vCPUs (Intel Xeon).", "r²SCAN+rVV10 single point with band energies (14 atoms, 18 k-points, bands at 24 k-points): 18 s on 16 vCPUs (Intel Xeon).", "r²SCAN+rVV10 single point with band energies (14 atoms, 18 k-points, bands at 3 k-points): 9 s on 4 vCPUs (Intel Xeon).", "Together these used 9.4 vCPU-minutes."]}}